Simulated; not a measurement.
{"formula": "Sr2MnGaO5", "space_group": "Ima2", "property": "surface energy and band edges", "of": {"face": "(1 1 0)", "termination": "half a plane of Mn, with SrO at 0.53 Å beneath it as cut"}, "method": {"name": "r²SCAN+U (U = 1.7 eV on Mn) on a slab, with HSE06 for the band edges that are marked so", "program": "dft", "known_error": "Magnets with a gap are untested, and on ten faces of other crystals ionisation energies were on average 0.8 eV too low in r²SCAN and 0.4 eV off in HSE06, and up to 1.7 and 1.1 too low. No slab in those tests had a U."}, "notes": ["The slab was started in the crystal's magnetic order, and no other was tried at the face.", "The band edges are the crystal's own, and leave out the face's states in the gap.", "The moments are sizes, for each element's outermost atoms, however deep those lie. Each is within a sphere whose radius is about 0.4 of its atom's shortest bond, so a change in that bond at the face changes the value by that alone.", "The cut leaves half of one plane on each side, and a face that ends in a whole plane can have very different values.", "The cut breaks 17.3 Sr–O (2.51 to 2.67 Å) and 6.5 Mn–O (1.92 to 2.39 Å) bonds per nm², for the two new faces together.", "The slab is bare and stoichiometric. A learned potential (PET-OMat) chose its cut and starting positions, from which r²SCAN+U relaxed it, with its middle held. A reconstruction may have been missed.", "The remaining notes are on the crystal's structure and ground state.", "In our tests on oxides, the gap in r²SCAN with a U missed measured ones by 0.5 eV on average, and was about as often too wide as too narrow.", "r²SCAN+U can choose the wrong magnetic order, or give one to a crystal that really has none."], "caution": "Some of these results are doubtful; see the notes after them.", "values": {"surface_energy_J_per_m2": 1.3, "ionisation_energy_eV": 4.32, "electron_affinity_eV": 2.83, "ionisation_energy_hse06_eV": 4.98, "electron_affinity_hse06_eV": 2.11, "gap_at_face_eV": 1.08, "filled_surface_states_above_valence_top_eV": 0.41, "tensile_surface_stress_averaged_over_directions_N_per_m": 0.0, "outer_atoms_move_out_from_slab_middle_A": {"Mn": -0.26}, "moment_within_spheres_of_topmost_atoms_μB": {"Mn": 3.68}, "their_moment_within_spheres_in_the_crystal_μB": {"Mn": 3.26}}, "structure": {"cell": {"a": 16.33, "b": 5.498, "c": 5.355}, "sites": [["Sr", "8c", 0.1122, 0.0134, 0], ["Mn", "4a", 0, 0, 0.5027], ["Ga", "4b", 0.25, 0.5695, 0.9601], ["O", "4b", 0.25, 0.6222, 0.6119], ["O", "8c", 0.0049, 0.7484, 0.7517], ["O", "8c", 0.1457, 0.0423, 0.5196]], "relaxed_in": "r²SCAN+U (U = 1.7 eV on Mn)", "starting_structure": "a measured one from the Crystallography Open Database", "slab": {"atoms": 108, "thickness_A": 15.6, "surface_cell": {"a": 5.35, "b": 17.23, "gamma": 90.0}}}, "ground_state": {"method": "r²SCAN+U", "program": "dft", "energy_above_hull_meV_per_atom": 0, "magnetic_order": "antiferromagnetic"}, "notes_on_the_results": {"notes": ["In HSE06 the crystal and the slab may have their open shells in different states, so its band edges are less sure.", "The surface stress isn't converged with thickness: a thinner slab gives 0.4 N/m.", "In the slab's middle, the orbitals that have a U started from the crystal's own filling. Near its faces they went on from a thinner slab's, which had started from that too. The free atoms were slightly shaken. Some or all of the outer Mn ions ended in another filling than the crystal's. The outer ions' other fillings weren't searched, and one may lie lower.", "Another cut of this face gives 1.15 J/m², as the mean of its two sides.", "Another cut of this face, which the learned potential puts about as low or lower, wasn't calculated to the end or failed a check.", "The remaining notes are on the crystal's structure and ground state.", "Against the structure on which the magnetic orders were first compared, the lowest one's relaxation strains the crystal by up to 2.2% and shifts atoms by up to 0.06 Å."]}, "run_times": {"this_property": ["The learned potential PET-OMat, first guess at the structure, which DFT may not use (18 atoms): 8 s on 4 vCPUs (Intel Xeon).", "The learned potential PET-OMat, screening and relaxations of candidate slabs, 5 runs (at most 96 atoms): from 61 s (1 face) to 3.2 min (12 faces) on 16 vCPUs, summing to 9.6 min.", "r²SCAN+U single point, 31 runs (spin-polarised): from 40 s (36 atoms, 30 k-points) to 15 min (90 atoms, 55 k-points, cell with vacuum) on 16 vCPUs (AMD EPYC), summing to 2.1 h.", "r²SCAN+U single point, 4 runs (18 atoms, spin-polarised): from 41 s (48 k-points) to 68 s (56 k-points) on 4 vCPUs (AMD EPYC), summing to 3.8 min.", "r²SCAN+U single point, 4 runs (spin-polarised, cell with vacuum): from 8.7 min (72 atoms, 60 k-points) to 13 min (90 atoms, 55 k-points) on 32 vCPUs (AMD EPYC), summing to 45 min.", "r²SCAN+U relaxation in a fixed cell, 20 runs (spin-polarised): from 24 s (18 atoms, 56 k-points, 5 steps) to 39 min (90 atoms, 28 k-points, cell with vacuum, 16 steps) on 16 vCPUs (AMD EPYC), summing to 2.3 h.", "HSE06 single point with band energies (18 atoms, 32 k-points, bands at 3 k-points, spin-polarised): 76 s on 16 vCPUs (AMD EPYC).", "r²SCAN+U single point with band energies (18 atoms, 32 k-points, bands at 1 k-point, spin-polarised): 26 s on 4 vCPUs (AMD EPYC).", "r²SCAN+U single point with band energies, 2 runs (108 atoms, spin-polarised, cell with vacuum): 5.9 min (6 k-points, bands at 14 k-points) and 12 min (12 k-points, bands at 22 k-points) on 16 vCPUs (AMD EPYC).", "HSE06 single point (36 atoms, 16 k-points, spin-polarised, cell with vacuum): 55 min on 16 vCPUs (AMD EPYC).", "HSE06 single point, 2 runs (72 atoms, spin-polarised, cell with vacuum): 63 min (3 k-points) and 88 min (4 k-points) on 32 vCPUs (AMD EPYC).", "HSE06 single point, unfinished, 2 runs (54 atoms, 8 k-points, spin-polarised, cell with vacuum): 10 to 20 h each on 16 vCPUs (AMD EPYC).", "Together these used 678 vCPU-hours.", "These runs were for 8 cuts of its faces together."]}}